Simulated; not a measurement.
{"formula": "La6AgIn", "space_group": "I4/mmm", "property": "orbital make-up of the electronic states", "method": {"name": "r²SCAN, with Löwdin's projections of the states", "program": "our DFT code", "known_error": "In our tests on 61 crystals, our DFT code and VASP agreed within 0.05 eV on a centre and 1 point on a share nine times in ten, but another choice of orbitals often changes a share by 10 to 60% of itself, and typically moves a centre by 0.1 eV, or by 0.3 for an early metal's d and 0.7 for a metal's p."}, "notes": ["Our DFT code projects the states on free atoms' orbitals, made orthogonal by Löwdin's method, and our own script averages over energy, so counts and shares are approximate.", "A shell's centre is the mean energy of the middle 80% of its filled states, over all its element's atoms, and its marks are the means around their 10% and 90% points. Its count includes its share of the bonds, so a formally empty shell has one too.", "Energies are from the Fermi level, and states are counted down to −12 eV, or −17 for La 5d, In 5s and In 5p. A shell may have gaps between its marks, so its centre is a mean and needn't be a level. Weight in a distant band can pull a mark far out, and the centre too.", "Densities of states are of both spins, and are converged to about 5%, except beside narrow peaks and in dips. Those at the Fermi level are averaged over about 0.1 eV, so beside a steep edge they take in its tail.", "The rest of the states lies in shells that aren't named, such as most elements' outer s, or in no orbital, as between the atoms. Most metals' empty p shells aren't projected on, so their neighbours' counts and shares take in part of that weight.", "The d shell of La is wide enough to take in part of the neighbours' states, so its weight in the filled states and at the Fermi level can be too high.", "The f shell of La is empty in the free atom, so its count is mixed in from other states, and its weight in the filled states and at the Fermi level depends much on the projection.", "These states are calculated without spin–orbit coupling, which would split In 5p."], "values": {"filled_shells": {"La 5d": {"electrons_per_atom": 2.3, "centre_eV": -1.04, "lower_mark_eV": -3.1, "upper_mark_eV": -0.2}, "La 4f": {"electrons_per_atom": 0.1, "centre_eV": -0.73, "lower_mark_eV": -2.5, "upper_mark_eV": -0.1}, "Ag 4d": {"electrons_per_atom": 9.8, "centre_eV": -4.76, "lower_mark_eV": -4.8, "upper_mark_eV": -4.6}, "In 5s": {"electrons_per_atom": 1.1, "centre_eV": -5.53, "lower_mark_eV": -5.8, "upper_mark_eV": -4.2}, "In 5p": {"electrons_per_atom": 2.0, "centre_eV": -1.49, "lower_mark_eV": -2.7, "upper_mark_eV": -0.5}}, "states_at_the_fermi_level_per_eV_per_atom": 0.99, "mean_states_per_eV_per_atom_in_ranges_from_the_fermi_level": {"−1.5 to 0 eV": 1.15, "−0.3 to 0 eV": 0.88, "0 to 0.3 eV": 0.84, "0 to 1.5 eV": 1.47}, "shares_at_the_fermi_level_percent": {"La 5d": 75, "La 4f": 8, "In 5p": 6, "Ag 4d": 1, "the rest": 10}, "states_at_the_fermi_level_per_eV_per_atom_of_its_element": {"La 5d": 0.98, "La 4f": 0.11, "Ag 4d": 0.078, "In 5s": 0.03, "In 5p": 0.49}}, "structure": {"cell": {"a": 5.675, "c": 16.23}, "sites": [["La", "4e", 0, 0, 0.2769], ["La", "8g", 0, 0.5, 0.1105], ["Ag", "2a", 0, 0, 0], ["In", "2b", 0, 0, 0.5]], "relaxed_in": "r²SCAN", "starting_structure": "a calculated one from the Alexandria database"}, "ground_state": {"method": "r²SCAN", "program": "our DFT code", "energy_above_hull_meV_per_atom": 48, "magnetic_order": "none"}, "notes_on_the_results": {"notes": ["Within 1.5 eV of the Fermi level the density of states, per eV and atom and averaged over about 0.1 eV, is highest (2.48) at the upper end of that range. Within 1.5 eV of the Fermi level it is lowest (0.79) at +0.25 eV."]}, "run_times": {"this_property": ["Our DFT code, r²SCAN single point with density of states (8 atoms, 7×7×7 k-mesh, 12×12×12 k-mesh for the density of states): 23 s on 16 vCPUs (AMD EPYC)."]}}